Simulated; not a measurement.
{"what": "The passage of one Ag atom through monolayer h-BN with a single B vacancy, at 6% biaxial tension.", "series": ["Metals through monolayer h-BN with a single B vacancy, at 6% biaxial tension (the metal changes)", "Ag through monolayer h-BN with a single B vacancy, under biaxial tension (the strain changes)"], "method": "Plane-wave PAW DFT in our DFT code, with a smooth cutoff about 510 eV, Gaussian smearing of 0.01 eV, a dipole correction and a search for lower electronic states at each minimum and top. Structures, and every value that names no other method, are from r²SCAN+rVV10 on Γ alone, at its own lattice constant. The values of HSE06+rVV10, rev-vdW-DF2, RPBE are single points at those structures, and not their own minima or saddles. HSE06's rVV10 has our DFT code's own fitted damping. RPBE has no dispersion. VASP 6.6.1 repeated r²SCAN+rVV10's single points with its own PAW datasets, at 600 eV. The periodic cell is neutral, with one guest, and the sheet free-standing, with no substrate, metal film or field. Energies are static, with no zero-point or thermal terms, and with collinear spin and no spin–orbit coupling.", "search": "The learned potential PET-MAD-S 1.6 proposed the structures: it dropped the atom on up to ten spots of each face (or of one, where they're alike) and put it at 16 random places in the sheet, all within 2.3 Å of the defect's middle, and relaxed 2 ways through, of which 1 had its minima relaxed in DFT. The minima and tops given here were then relaxed in r²SCAN+rVV10, with every atom free and the cell fixed, the tops by a climbing elastic band. The atom was also dropped into the widest channel in r²SCAN+rVV10 itself. The path is the lowest over all those hops, which may be joined through copies by symmetry. Hops that looked far lower than the highest weren't climbed. No path was tried on which the atom stays behind in place of one of the sheet's, so a lower route may exist.", "lab_check": "The barriers are unchecked, as we found no measured one for a metal's passage through a known opening. Against related measurements, mostly on supported sheets or bulk crystals, r²SCAN+rVV10 missed two of our marks. Taking a top under the free atom's energy plus 0.3 eV as passable, it gave 4 of 5 reported outcomes (3 of them inferred with DFT's help), but not the only one that was blocked, Au at bilayer silica. For K on graphene it gave a binding 46% (0.46 eV) stronger, and a height just over 7% lower, than those on graphite, against marks of 25% and 7%. It met our marks on 6 bond lengths in graphene's holes (1.2% off on average; 4 are EXAFS fits of N-doped carbon powders) and on adatoms' sites and magnetism (5 of 6 right, but not Co's site).", "known_errors": "The search can miss a lower path or minimum. A second one, with other random starts and twice the effort, moved 5 of 58 random cases' barriers by over 0.1 eV: one down by 0.4 eV (53%), and four up by 8 to 14%. Another learned potential led DFT to a barrier over 0.1 eV lower in 2 of 27 (by 4 to 5%), and to such a deeper minimum in 1 of 28 (by 7% of its binding). Cells about twice as large moved 10 barriers by 0.05 eV on average (1.5% of their mean, but 45% of the smallest), and their binding energies by up to 7%, though the cases that depend most on the k-mesh weren't among them. In 4 cases VASP, on the same structures, differed by up to 0.02 eV in the barrier (at most 8%) and up to 0.13 eV in the binding energy (29% of that one).", "definitions": "A minimum counts if the guest has pulled none of the sheet's atoms from its place and lies within 3.1 Å of the defect's axis, or else only where no other was found. A landing is the lowest such one that an atom dropped from that side relaxed into, which can lie within the sheet, or at which the proposed paths stopped at over 0.5 Å from the middle on that side, if the way from there has the same top. A barrier is the path's top over that landing, so it leaves out the energy to get away again afterwards. The binding energy is the free atom's and the empty sheet's, less that of the deepest minimum that counts, which needn't lie on the path. A height is over the sheet's middle plane, as that lies about the atom. The solid metal is fcc Ag.", "empty_sheet": {"cell": "N36B35", "unstrained_lattice_constant_A": 2.499, "faces_are_alike": true, "widest_straight_channel_radius_to_the_nuclei_A": 1.88, "buckling_A": 0.0, "cell_moment_muB": {"r²SCAN+rVV10": 1.0, "HSE06+rVV10": 1.0, "rev-vdW-DF2": 1.0, "RPBE": 1.0, "r²SCAN+rVV10 in VASP": 1.0}, "highest_filled_and_lowest_empty_level_from_the_upper_vacuum_eV": {"r²SCAN+rVV10": [-6.23, -4.73], "HSE06+rVV10": [-6.78, -4.36]}, "about": "This is the lowest form that was found from starts near the plain cut. One whose atoms have hopped to other sites could be lower.", "largest_move_as_the_opening_relaxed_A": 0.36}, "free_atom_moment_muB": {"r²SCAN+rVV10": 1.0, "HSE06+rVV10": 1.0, "rev-vdW-DF2": 1.0, "RPBE": 1.0, "r²SCAN+rVV10 in VASP": 1.0}, "outcome": "In r²SCAN+rVV10 the opening holds the atom 3.9 eV more tightly than the perfect sheet does, so getting away costs more than passing.", "energies": {"barrier_from_above_eV": {"r²SCAN+rVV10": 0.64, "HSE06+rVV10": 0.62, "rev-vdW-DF2": 0.68, "RPBE": 0.85, "r²SCAN+rVV10 in VASP": 0.64}, "binding_energy_eV": {"r²SCAN+rVV10": 4.19, "HSE06+rVV10": 3.94, "rev-vdW-DF2": 4.18, "RPBE": 3.21, "r²SCAN+rVV10 in VASP": 4.18}, "top_over_the_free_atom_eV": {"r²SCAN+rVV10": -3.55, "HSE06+rVV10": -3.32, "rev-vdW-DF2": -3.5, "RPBE": -2.36, "r²SCAN+rVV10 in VASP": -3.54}, "deepest_minimum_over_the_solid_metal_eV": {"r²SCAN+rVV10": -1.02}, "top_over_the_solid_metal_eV": {"r²SCAN+rVV10": -0.38}, "deepest_minimum_over_an_adatom_on_the_perfect_sheet_eV": {"r²SCAN+rVV10": -3.85, "HSE06+rVV10": -3.73, "rev-vdW-DF2": -3.96, "RPBE": -3.4}, "top_over_an_adatom_on_the_perfect_sheet_eV": {"r²SCAN+rVV10": -3.21, "HSE06+rVV10": -3.12, "rev-vdW-DF2": -3.28, "RPBE": -2.55}}, "agreement": {"barrier_from_above": "The 4 functionals span 0.23 eV (36% of r²SCAN+rVV10's value), and agree on the sign.", "binding_energy": "The 4 functionals span 0.98 eV (23% of r²SCAN+rVV10's value), and agree on the sign.", "top_over_the_free_atom": "The 4 functionals span 1.19 eV (34% of r²SCAN+rVV10's value), and agree on the sign."}, "rates": {"about": "log₁₀ of the passages a second of an atom at the upper landing, by Arrhenius's law with an assumed, and not calculated, attempt frequency of 10¹³ per second. It leaves out getting away on the far side, and the atom's leaving by easier ways.", "at_100_C": {"r²SCAN+rVV10": 4.4, "HSE06+rVV10": 4.6, "rev-vdW-DF2": 3.8, "RPBE": 1.5, "spread_in_decades": 3.1}, "at_400_C": {"r²SCAN+rVV10": 8.2, "HSE06+rVV10": 8.4, "rev-vdW-DF2": 7.9, "RPBE": 6.6, "spread_in_decades": 1.7}}, "landing_from_above": {"height_A": 0.96, "nearest_neighbours_A": {"N": [2.06, 2.06, 2.06]}, "guest_hirshfeld_moment_muB": 0.53, "guest_bader_charge_e": 0.8, "largest_move_of_a_sheet_atom_A": 0.15, "cell_moment_muB": {"r²SCAN+rVV10": 2.0, "HSE06+rVV10": 2.0, "rev-vdW-DF2": 2.0, "RPBE": 2.0, "r²SCAN+rVV10 in VASP": 2.0}, "highest_filled_and_lowest_empty_level_from_the_upper_vacuum_eV": {"r²SCAN+rVV10": [-5.99, -4.55], "HSE06+rVV10": [-6.52, -4.27]}}, "top_of_the_path": {"height_A": -0.0, "nearest_neighbours_A": {"N": [1.97, 1.97, 1.97]}, "guest_hirshfeld_moment_muB": 0.58, "guest_bader_charge_e": 0.81, "largest_move_of_a_sheet_atom_A": 0.08, "cell_moment_muB": {"r²SCAN+rVV10": 2.0, "HSE06+rVV10": 2.0, "rev-vdW-DF2": 2.0, "RPBE": 2.0, "r²SCAN+rVV10 in VASP": 2.0}, "highest_filled_and_lowest_empty_level_from_the_upper_vacuum_eV": {"r²SCAN+rVV10": [-6.13, -4.86], "HSE06+rVV10": [-6.69, -4.62]}, "energy_of_bending_the_sheet_alone_eV": 0.29}, "path": {"about": "From above to below, in r²SCAN+rVV10. Energies count from the landing from above, and the images' include the smearing's entropy.", "steps": [{"minimum_eV": 0.0, "height_A": 0.96, "nearest_neighbours_A": {"N": [2.06, 2.06, 2.06]}}, {"hop": "climbed", "top_eV": 0.64, "images_height_A": [0.96, 0.65, -0.0, -0.64, -0.96], "images_eV": [0.0, 0.15, 0.64, 0.16, 0.0], "images_cell_moment_muB": [2.0, 2.0, 2.0, 2.0, 2.0]}, {"minimum_eV": 0.0, "height_A": -0.96, "nearest_neighbours_A": {"N": [2.06, 2.06, 2.06]}}], "crosses_this_far_from_the_axis_A": 0.0}, "structures": {"about": "Cartesian positions in Å, from r²SCAN+rVV10, of the guest and of 24 of the sheet's atoms about its way.", "cell": [[15.896, 0.0, 0.0], [-7.948, 13.767, 0.0], [0.0, 0.0, 14.0]], "empty": ["N 1.64 -0.95 0.00", "B -1.37 2.37 0.00", "N -0.01 1.89 0.00", "N -1.35 3.90 0.00", "B 1.37 -2.38 0.00", "N 2.70 -3.12 0.00", "B 2.74 0.00 0.00", "N 4.05 -0.78 0.00", "B 1.37 2.37 0.00", "N 2.67 1.54 0.00", "B 0.00 4.64 0.00", "N 1.35 3.89 0.00", "B 4.01 -2.32 0.00", "B 3.99 2.30 0.00", "N -4.04 -0.78 0.00", "B -4.01 -2.32 0.00", "N -2.70 -3.11 0.00", "B -2.73 0.00 0.00", "N -1.63 -0.94 0.00", "B -3.99 2.31 0.00", "N -2.67 1.54 0.00", "B 0.00 -4.61 0.00", "B -1.36 -2.37 0.00", "N 0.00 -3.09 0.00"], "landing_from_above": ["Ag -0.01 0.00 1.01", "N 1.61 -0.93 0.15", "B -1.36 2.40 0.02", "N 0.00 1.86 0.13", "N -1.35 3.91 -0.02", "B 1.40 -2.37 0.05", "N 2.71 -3.13 0.00", "B 2.76 -0.02 0.05", "N 4.06 -0.78 0.01", "B 1.36 2.40 0.04", "N 2.67 1.54 0.04", "B 0.00 4.64 -0.02", "N 1.35 3.91 -0.01", "B 4.02 -2.32 0.00", "B 3.99 2.30 0.02", "N -4.06 -0.78 -0.03", "B -4.02 -2.32 -0.02", "N -2.71 -3.13 -0.02", "B -2.76 -0.02 0.02", "N -1.61 -0.93 0.12", "B -3.99 2.30 -0.01", "N -2.67 1.54 0.01", "B 0.00 -4.61 0.01", "B -1.40 -2.37 0.03", "N 0.00 -3.09 0.03"], "top_of_the_path": ["Ag 0.00 0.00 0.00", "N 1.70 -0.98 0.00", "B -1.37 2.44 0.00", "N 0.00 1.96 0.00", "N -1.36 3.94 0.00", "B 1.43 -2.41 0.00", "N 2.73 -3.15 0.00", "B 2.80 -0.04 0.00", "N 4.09 -0.79 0.00", "B 1.37 2.44 0.00", "N 2.68 1.55 0.00", "B 0.00 4.67 0.00", "N 1.36 3.94 0.00", "B 4.04 -2.33 0.00", "B 3.99 2.31 0.00", "N -4.09 -0.79 0.00", "B -4.04 -2.33 0.00", "N -2.73 -3.15 0.00", "B -2.80 -0.04 0.00", "N -1.70 -0.98 0.00", "B -3.99 2.31 0.00", "N -2.68 1.55 0.00", "B 0.00 -4.61 0.00", "B -1.43 -2.41 0.00", "N 0.00 -3.09 0.00"]}, "run_times": ["relaxation with r²SCAN+rVV10 in our DFT code (2 atoms): 4 s on 8 vCPUs (AMD EPYC).", "starting structures, relaxed by the learned potential PET-MAD-S 1.6 (71 atoms): 71 s on 4 vCPUs (AMD EPYC).", "r²SCAN+rVV10 relaxations in our DFT code, with searches for lower electronic states, 18 runs (71 to 72 atoms): 111 to 265 s each on 16 vCPUs (AMD EPYC, AMD EPYC 9755, Intel Xeon).", "a search for resting places and paths, by the learned potential PET-MAD-S 1.6 (72 atoms): 179 s on 8 vCPUs (Intel Xeon).", "r²SCAN+rVV10 climbing elastic band in our DFT code, with a search for lower electronic states at its top (72 atoms): 1,018 s on 16 vCPUs (Intel Xeon).", "single points in our DFT code, with searches for lower electronic states, by r²SCAN+rVV10, rev-vdW-DF2, RPBE, 4 runs (1 to 72 atoms): 39 to 571 s each on 16 vCPUs (AMD EPYC, Intel Xeon).", "HSE06+rVV10 single point in our DFT code, started from r²SCAN+rVV10's, with searches for lower electronic states, 2 runs (72 atoms): 34 to 35 s each on one H100.", "single points in our DFT code, with searches for lower electronic states, by r²SCAN+rVV10 (71 atoms): 94 s on 16 vCPUs (Intel Xeon).", "HSE06+rVV10 single point in our DFT code, started from r²SCAN+rVV10's, with searches for lower electronic states, 2 runs (1 to 71 atoms): 16 to 25 s each on one H200.", "r²SCAN+rVV10 relaxation of the solid metal in our DFT code (1 atoms): 7 s on 8 vCPUs (AMD EPYC)."]}